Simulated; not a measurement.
{"formula": "Ca2ZnIn3", "space_group": "Pmm2", "property": "relaxed structure and formation energy", "method": {"name": "r²SCAN", "program": "dft", "known_error": "On alloys and other crystals with few anions or none in our tests, it missed measured formation enthalpies by 0.05 eV per atom and volumes by 1.5% on average. Its competing phases and elements may have used any of our builds. Put on one zero, their energies agreed within 0.13 meV per atom in nine of ten, but about one magnetic run in fifty ended in another state."}, "notes": ["A learned potential took the relaxation's first steps, and DFT finished it. No distortion of lower symmetry was looked for, except any that an order of spins or orbitals brings, so the crystal may be unstable against one.", "The hull is built from a list of measured and predicted phases of these elements, in the same method. Most of those were relaxed by a learned potential and then loosely by DFT, which in a few left the potential's cell as it was.", "The states at the Fermi level are averaged over about 0.1 eV.", "A label such as Ca1 counts that element's sites, in the structure's order.", "The formation energy is relative to fcc Ca, hcp Zn and tetragonal In."], "values": {"formation_energy_eV_per_atom": -0.487, "energy_above_hull_meV_per_atom": 45, "cohesive_energy_eV_per_atom": 2.63, "band_gap_eV": 0.0, "states_at_fermi_level_per_eV_per_atom": 0.38, "unenhanced_sommerfeld_coefficient_mJ_per_K2_per_mol_of_atoms": 0.9, "density_g_per_cm3": 5.33, "volume_Å3_per_atom": 25.46, "magnetic_order": "none", "dimensions_of_bonding": 3, "is_polar": true, "nearest_neighbours_Å": {"Zn–In": 2.69, "In–In": 2.86, "Ca–In": 3.25, "Ca–Zn": 3.3}, "neighbours": {"Ca1": "2 Zn at 3.30 Å, 10 In (4 at 3.38, 4 at 3.39 and 2 at 3.54 Å) and 2 Ca at 3.79 Å", "Ca2": "8 In (2 at 3.25, 4 at 3.33 and 2 at 3.42 Å), 4 Zn at 3.36 Å and 2 Ca at 3.79 Å", "Zn": "3 In (1 at 2.69 and 2 at 2.72 Å) and 6 Ca (2 at 3.30 and 4 at 3.36 Å)", "In1": "1 Zn at 2.69 Å, 2 In at 2.86 Å and 6 Ca (4 at 3.33 and 2 at 3.54 Å)", "In2": "2 Zn at 2.72 Å, 1 In at 2.88 Å and 6 Ca (2 at 3.25 and 4 at 3.39 Å)", "In3": "3 In (2 at 2.86 and 1 at 2.88 Å) and 6 Ca (4 at 3.38 and 2 at 3.42 Å)"}, "shortest_distances_of_other_pairs_Å": {"Zn–Zn": 3.79}, "lowest_mixture_of_other_formulas": [{"formula": "CaIn2", "space_group": "P6_3/mmc", "share_of_atoms": 0.5, "formation_energy_eV_per_atom": -0.594, "structure_is_from": "the Materials Project"}, {"formula": "CaZnIn", "space_group": "Pnma", "share_of_atoms": 0.5, "formation_energy_eV_per_atom": -0.47, "structure_is_from": "OQMD"}], "energy_above_that_mixture_meV_per_atom": 45}, "structure": {"cell": {"a": 3.792, "b": 4.812, "c": 8.37}, "sites": [["Ca", "1a", 0, 0, 0], ["Ca", "1b", 0, 0.5, 0.4877], ["Zn", "1c", 0.5, 0, 0.3225], ["In", "1c", 0.5, 0, 0.6434], ["In", "1d", 0.5, 0.5, 0.1722], ["In", "1d", 0.5, 0.5, 0.8284]], "relaxed_in": "r²SCAN", "before_relaxation": {"source": "a calculated one from the Alexandria database", "space_group": "Pmm2", "cell": {"a": 3.708, "b": 4.923, "c": 8.504}, "sites": [["Ca", "1a", 0, 0, 0], ["Ca", "1b", 0, 0.5, 0.4887], ["Zn", "1c", 0.5, 0, 0.3218], ["In", "1c", 0.5, 0, 0.6445], ["In", "1d", 0.5, 0.5, 0.1724], ["In", "1d", 0.5, 0.5, 0.8282]]}}, "notes_on_the_results": {"notes": ["Another structure of this formula, one built by analogy with a form of Ca₂ZnGa₃, in space group Cm, lies 23 meV per atom below the crystal. That structure has a formation energy of −0.510 eV per atom and 25.5 Å³ per atom, and is listed with 6 atoms in its primitive cell. On its own mesh of k-points, that structure's gap is zero in r²SCAN.", "No lower state came from starting with parallel or opposed spins."]}, "run_times": {"relaxation_and_ground_state": ["The learned potential PET-MAD, first guess at the structure, which DFT may not use (6 atoms): 15 s on 4 vCPUs (AMD EPYC).", "r²SCAN single point, 11 runs: from 7 s (6 atoms, 210 k-points, light settings) to 20 s (12 atoms, 120 k-points, spin-polarised, light settings) on 4 vCPUs (AMD EPYC), summing to 2.4 min.", "r²SCAN single point, 2 runs (12 atoms, spin-polarised, light settings): 7 s (128 k-points) and 10 s (120 k-points) on 16 vCPUs (AMD EPYC).", "r²SCAN relaxation (6 atoms, 252 k-points, 5 steps): 19 s on 4 vCPUs (AMD EPYC).", "r²SCAN single point with band energies (6 atoms, 288 k-points, bands at 275 k-points): 9 s on 16 vCPUs (AMD EPYC).", "Together these used 19 vCPU-minutes."]}}